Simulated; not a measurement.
{"formula": "OsAs2", "space_group": "Pnnm", "property": "relaxed structure and formation energy", "method": {"name": "r²SCAN", "program": "our DFT code", "known_error": "On compounds other than oxides and halides in our tests, it missed measured formation enthalpies by 0.06 eV per atom and volumes by 1.6% on average. Its competing phases and elements may have used any of our builds. Put on one zero, their energies agreed within 0.13 meV per atom in nine of ten, but about one magnetic run in fifty ended in another state."}, "notes": ["A learned potential took the relaxation's first steps, and DFT finished it. No distortion of lower symmetry was looked for, except any that an order of spins or orbitals brings, so the crystal may be unstable against one.", "The values with spin–orbit coupling rest on a further run, with no atom moved. All the others leave it out. In our tests on six compounds, our DFT code and VASP differed by 0.01 eV per atom on average in the coupling's effect on the formation energy.", "The hull is built from a list of measured and predicted phases of these elements, in the same method. Most of those were relaxed by a learned potential and then loosely by DFT, which in a few left the potential's cell as it was.", "In our tests the cohesive energies of 22 transition metals missed by 0.4 eV per atom on average, and a compound carries its elements' errors in proportion.", "The formation energy is relative to hcp Os and black As (not its usual form).", "Our list of phases has no other structure of this formula, so none was compared."], "structure": {"cell": {"a": 5.42, "b": 6.208, "c": 3.041}, "sites": [["Os", "2a", 0, 0, 0], ["As", "4g", 0.171, 0.3664, 0]], "relaxed_in": "r²SCAN", "before_relaxation": {"source": "a measured one from the Crystallography Open Database", "space_group": "Pnnm", "cell": {"a": 5.412, "b": 6.19, "c": 3.013}, "sites": [["Os", "2a", 0, 0, 0], ["As", "4g", 0.1701, 0.3671, 0]]}}, "values": {"formation_energy_eV_per_atom": -0.282, "energy_above_hull_meV_per_atom": 0, "cohesive_energy_eV_per_atom": 4.9, "band_gap_eV": 0.8, "gap_is_direct": false, "least_direct_gap_eV": 1.06, "density_g_per_cm3": 11.04, "volume_Å3_per_atom": 17.06, "magnetic_order": "none", "formation_energy_with_spin_orbit_eV_per_atom": -0.269, "band_gap_with_spin_orbit_eV": 0.77, "least_direct_gap_with_spin_orbit_eV": 1.0, "dimensions_of_bonding": 3, "is_polar": false, "nearest_neighbours_Å": {"Os–As": 2.46}, "neighbours": {"Os": "6 As (2 at 2.46 and 4 at 2.49 Å) and 2 Os at 3.04 Å [OsAs₆ octahedron, angles 75 to 105°]", "As": "3 Os (1 at 2.46 and 2 at 2.49 Å) and 1 As at 2.49 Å"}, "lowest_mixture_of_other_formulas": [{"formula": "OsAs4", "space_group": "P-1", "share_of_atoms": 0.833, "formation_energy_eV_per_atom": -0.119, "structure_is_by_analogy": true}, {"formula": "Os", "share_of_atoms": 0.167}], "energy_above_that_mixture_meV_per_atom": -184}, "measured": ["Measured at an unlisted temperature: a = 5.412 Å, b = 6.190 Å and c = 3.013 Å (Acta Chemica Scandinavica A 31, 253, 1977; COD 9009917). The relaxed volume is 1.4% larger. In the measured cell, the relaxed fractional coordinates put every atom within 0.01 Å of its measured place.", "The measured optical gap is 0.9 eV, at 300 K, by optical reflection, on a polycrystal, taken here to be of the form with space group Pnnm (quoted by Strehlow and Cook, Journal of Physical and Chemical Reference Data, 1973).", "Measured: density 11.2 g/cm³ (omeiite, 298 K, calculated from cell of natural mineral, about 14% Ru on Os site, X-ray cell).", "Measured: density 11.191 g/cm³ (loellingite).", "Measured: optical gap 0.9 eV (300 K, direct).", "Measured: optical gap 0.9 eV (298 K, diffuse reflectance).", "Measured: volume 16.82 Å³/atom (diffraction).", "Measured: volume 16.66 Å³/atom (298 K, diffraction)."], "notes_on_the_results": {"notes": ["Through its 6 As, Os shares edges with 2 Os, and corners with 8 Os (Os–As–Os 125°).", "The relaxed crystal is itself among the listed phases, one from the Materials Project, and the Materials Project or the COD lists a sample in its space group.", "No moments survive from a start with parallel spins.", "The band gap is indirect, from a point near k = (0, 0.37, 0.19) to a point near k = (0, 0, 0.21). The least direct gap lies at a point near k = (0.01, 0.25, 0.22). Here k is in the reciprocal axes of the conventional cell.", "At its size, the gap in r²SCAN is typically 20 to 40% too narrow, by our tests, and can be under half the real one."]}, "run_times": {"relaxation_and_ground_state": ["The learned potential PET-MAD, first guess at the structure, which DFT may not use (6 atoms): 12 s on 4 vCPUs (AMD EPYC).", "Our DFT code, r²SCAN single point, 4 runs (6 atoms): from 3 s (108 k-points) to 7 s (384 k-points) on 4 vCPUs (AMD EPYC), summing to 22 s.", "Our DFT code, r²SCAN relaxation (6 atoms, 168 k-points, 6 steps): 8 s on 4 vCPUs (AMD EPYC).", "Our DFT code, r²SCAN single point with band energies, 3 runs (6 atoms, 224 k-points): from 5 s (bands at 38 k-points) to 9 s (bands at 206 k-points) on 4 vCPUs (AMD EPYC), summing to 19 s.", "Our DFT code, r²SCAN+SOC single point with band energies (6 atoms, 108 k-points, bands at 17 k-points): 8 s on 4 vCPUs (AMD EPYC).", "Together these used 4.6 vCPU-minutes."]}}